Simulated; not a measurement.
{"property": "migration barrier, by several methods", "host": "Ga2O3", "host_structure": "β-phase", "defect": "interstitial F", "charge": -1, "unpaired_electrons": 0, "definition": "The highest point of the lowest path that was found on which the guest can travel without end in at least one direction, counted from the defect's lowest form (a form is a relaxed local minimum), at a fixed charge and spin. As for diffusion in equilibrium, the path needn't pass through that form, though a guest that starts there has to get out of it first. The guest may take a host atom's site while that atom stays beside it (within 3.3 Å for the lowest form, unless the path has a lower one, and about 4.5 Å on the way, or 0.3 Å more in the larger cell). It leaves out the energy to form the defect, and any trapping at others. That path is r²SCAN's, for travel along [0 1 0]. A rough first look in r²SCAN tried the charges +1 and −1. This one was taken as the lowest of those over part of the gap. It needn't be the stable one at a given Fermi level.", "in_every_method": "The structures are r²SCAN's, in fixed supercells on the host's r²SCAN lattice, and the other methods' values are at those. A method shares the doubts of those that it builds on. There is no zero-point, thermal or spin–orbit term, and the two functionals have no added dispersion term. The values are for supercells with no spin polarisation, and a state with opposite moments on two parts of the defect can be lower. A charged cell has a uniform background, and no correction, which would nearly cancel in a barrier.", "check_against_measurements": "The only measured barriers of interstitials in oxides were of H, Li and He in TiO₂, SnO₂ and In₂O₃. The methods agreed far better with each other than with those. The search can miss a lower form or path, which no later method would mend, and a measured barrier can include trapping or be along a harder direction.", "methods": [{"method": "r²SCAN", "program": "dft", "how": "Plane-wave PAW DFT, on the host's r²SCAN lattice, with the supercell fixed and all atoms free. Forms were relaxed from many starts and joined by climbing-image elastic bands, in r²SCAN at 420 eV, in 90 sites with one mean-value k-point. The search then went on from its low forms and hops in 240 sites with one mean-value k-point. In all it took 80 relaxations and 38 bands in r²SCAN. r²SCAN's barrier is from single points on the deciding structures, at 520 eV with 2×2×2 k-points. Those runs were made earlier, and aren't among the times below.", "known_error": "It missed 5 measured barriers in oxides by 0.42 eV on average (at worst 1.16 too low).", "barrier_eV": 0.54}, {"method": "HSE06", "program": "dft", "how": "r²SCAN's value, plus the change from r²SCAN to HSE06 in self-consistent single points, in 90 sites at 520 eV with one mean-value k-point.", "known_error": "It missed 5 measured barriers in oxides by 0.44 eV on average (at worst 1.17 too low).", "barrier_eV": 0.54}, {"method": "RPA+ on r²SCAN's orbitals", "program": "dft", "how": "r²SCAN's value, plus the change from r²SCAN to exact exchange with random-phase correlation and a local short-range correction, evaluated once on r²SCAN's orbitals. That is for the whole cell of 90 sites at 500 eV, without the cores' correlation, at the one k-point (½, ½, 0).", "known_error": "It missed 5 measured barriers in oxides by 0.47 eV on average (at worst 1.16 too low). Another k-point moved its change by up to 0.24 eV in a test with a small gap, and by 0.03 or less in four others.", "barrier_eV": 0.58, "each_run_with_its_scf": ["22.8 minutes on 32 vCPUs, with 22 GiB", "23.4 minutes on 32 vCPUs, with 22 GiB"]}, {"method": "RPA+ on HSE06's orbitals", "program": "dft", "how": "HSE06's value, plus the change from HSE06 to exact exchange with random-phase correlation and a local short-range correction, evaluated once on HSE06's orbitals. That is for the whole cell of 90 sites at 500 eV, without the cores' correlation, at the one k-point (½, ½, 0).", "known_error": "It missed 5 measured barriers in oxides by 0.47 eV on average (at worst 1.16 too low). Other k-points moved its change by up to 0.05 eV in five hops in Si and Ge.", "barrier_eV": 0.58, "each_run_with_its_scf": ["25.5 minutes on 32 vCPUs, with 32 GiB", "29.6 minutes on 32 vCPUs, with 32 GiB"]}, {"method": "CCSD(T) embedded in RPA+", "program": "dft", "how": "The value in RPA+ on HSE06's orbitals, plus the change when coupled cluster with singles, doubles and perturbative triples replaces it for 62 electrons on and around 1 F, 3 Ga and 3 O, in the same cell and at the same k-point. It keeps about 8 to 11 virtual natural orbitals for each occupied one, with an MP2 correction for more. The rest of the crystal stays in RPA+.", "known_error": "It missed 5 measured barriers in oxides by 0.46 eV on average (at worst 1.13 too low). A larger region or more virtual orbitals moved it by up to 0.03 eV in five simple closed-shell hops.", "barrier_eV": 0.59, "each_run_with_its_scf_and_rpa": ["67.4 minutes on 32 vCPUs, with 42 GiB", "69.9 minutes on 32 vCPUs, with 43 GiB"]}], "warnings_in_those_runs": {"correlation_precision": "With these settings, the correlated method runs partly below double precision."}, "structures": {"about": "r²SCAN's places in the smaller cell, in Å, of the atoms near the change, at the minimum and then at the saddle, where like atoms are paired by nearness. The saddle needn't lie beside the minimum, so the arrows needn't show a single hop, and an atom's periodic image may be nearer to the guest than the place that is shown. A star marks CCSD(T)'s region.", "unit_cell_ang": [[12.255, 0.0, 0.0], [0.0, 3.039, 0.0], [-1.386, 0.0, 5.64]], "supercell_ang": [[0.0, -9.117, 0.0], [7.513, -4.558, -5.64], [10.869, 0.0, 5.64]], "atoms": ["F* 0.00 0.00 0.00 → -0.44 0.76 -0.71", "Ga* 1.19 1.46 0.42 → 1.17 1.51 0.35", "Ga* 1.19 -1.46 0.42 → 1.20 -1.52 0.44", "Ga* -2.20 0.00 -1.88 → -2.06 0.01 -1.78", "O* -2.26 0.00 -0.07 → -2.39 -0.11 0.04", "O* 0.92 1.62 -1.41 → 1.50 1.63 -1.47", "O* 0.92 -1.62 -1.41 → 0.77 -1.52 -1.35", "O -0.12 1.59 1.81 → -0.10 1.53 1.74", "O -0.12 -1.60 1.81 → -0.16 -1.51 1.72", "O 2.31 0.00 0.78 → 2.19 -0.01 0.73", "Ga -2.04 1.54 1.09 → -2.02 1.50 1.07", "Ga 1.10 0.00 -2.45 → 1.13 0.01 -2.49", "O -0.80 0.00 -3.11 → -0.79 -0.02 -3.16", "O -1.64 3.02 -0.10 → -1.66 3.04 -0.08", "Ga -2.04 -1.54 1.09 → -2.12 -1.61 1.15", "Ga -2.10 3.04 -1.88 → -2.08 3.04 -1.86", "O -3.12 1.56 -2.21 → -3.08 1.52 -2.16", "Ga -0.27 0.00 3.15 → -0.26 0.01 3.13", "O -2.13 0.00 2.48 → -2.11 0.04 2.52"]}, "run_times": ["r²SCAN single point, in the DFT code, 2 runs (91 atoms): 10 to 12 s each on 16 vCPUs (AMD EPYC).", "HSE06 single point, in the DFT code, 2 runs (91 atoms): 54 to 57 s each on 16 vCPUs (AMD EPYC).", "RPA+ single point on r²SCAN's orbitals, in the DFT code, 2 runs (91 atoms): 1,370 to 1,406 s each on 32 vCPUs (AMD EPYC).", "RPA+ single point on HSE06's orbitals, in the DFT code, 2 runs (91 atoms): 1,533 to 1,780 s each on 32 vCPUs (AMD EPYC).", "CCSD(T) within RPA+ single point on HSE06's orbitals, in the DFT code, 2 runs (91 atoms): 4,046 to 4,197 s each on 32 vCPUs (AMD EPYC)."]}